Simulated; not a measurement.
{"formula": "WCo3", "space_group": "P6_3/mmc", "property": "electric field gradients and quadrupole couplings", "method": {"name": "r²SCAN", "program": "dft", "known_error": "In our tests on 74 crystals, none a known magnet or with a U, 83 quadrupole couplings lay typically 10% from the measured ones, but small ones can be far off, and in four salts with nearly degenerate d orbitals Fe's Mössbauer splittings were mostly 1.6 to 3 times too large."}, "notes": ["The gradients are for atoms at rest. Vzz is the tensor's principal value of largest size. A coupling is the size of eQVzz/h, for the isotope's tabulated quadrupole moment Q (Stone, IAEA, INDC(NDS)-0833, 2021).", "Spin–orbit coupling is left out, which can move the gradients at and beside W. In our tests it moved some heavy elements' by next to nothing, and Bi's in Bi₂Se₃ by over half.", "We haven't compared a gradient at W with measurement, so the known error doesn't cover it.", "The remaining notes are on the crystal's structure and ground state.", "r²SCAN puts the magnetic metals Cr, Fe and Co too low in energy beside many of their compounds, so one that has been made can seem unstable, most of all where that element is among its competing phases.", "A non-collinear magnetic order, of which none was calculated, may be lower.", "r²SCAN can give a metal moments that are too large, or that the real one lacks, and can choose the wrong order."], "caution": "Some of these results are doubtful; see the notes after them.", "structure": {"cell": {"a": 5.071, "c": 4.131}, "sites": [["W", "2c", "1/3", "2/3", 0.25], ["Co", "6h", 0.8373, 0.6746, 0.25]], "relaxed_in": "r²SCAN", "starting_structure": "a measured one from the Crystallography Open Database"}, "values": {"sites": {"W": {"Vzz_1e21_V_per_m2": -7.21, "asymmetry": 0.92}, "Co": {"Vzz_1e21_V_per_m2": 3.25, "asymmetry": 0.69, "Vzz_axis": "at right angles to c (towards a neighbouring W)", "isotope": "59Co", "quadrupole_coupling_size_MHz": 33.0, "highest_NQR_line_MHz": 6.72}}}, "ground_state": {"method": "r²SCAN", "program": "dft", "energy_above_hull_meV_per_atom": 88, "magnetic_order": "antiferromagnetic"}, "notes_on_the_results": {"notes": ["By Löwdin's projections, Co's d orbitals hold 7.83 electrons, and dxy + dx²−y² − (dxz + dyz)/2 − dz² is +0.09, with z along the axis of Vzz. These counts move charge from anions to cations, so they compare only between sites with like neighbours, and to about 0.03 electron. A positive imbalance makes Vzz more positive, but uneven p orbitals, which aren't counted, often outweigh it.", "At W, a coarser mesh of k-points may change the gradient by up to a quarter, or by 0.04 × 10²¹ V/m² where it is small.", "The gradients are those of the magnetic state, whose order, uneven filling of the orbitals or slight distortion can give a site a gradient or an asymmetry that the structure's symmetry forbids. Where it makes a site's atoms differ, the largest is given. Vzz runs from +1.00 to +3.25 at Co. An NQR line leaves out the hyperfine field of that order, which would split it.", "Where the asymmetry is near 1, Vzz's sign and axis say little.", "The remaining notes are on the crystal's structure and ground state.", "Learned potentials relaxed some other structures of this formula and put them higher, and DFT didn't calculate them, so one may still be lower.", "In its magnetic order, a distortion strains the crystal by up to 0.6% and shifts atoms by up to 0.01 Å, which is averaged out in the structure that is given."]}, "run_times": {"this_property": ["r²SCAN single point with electric field gradients, 2 runs (16 atoms, spin-polarised): 24 s (448 k-points) and 93 s (990 k-points) on 16 vCPUs.", "r²SCAN single point (16 atoms, 448 k-points, spin-polarised): 97 s on 16 vCPUs (Intel Xeon).", "Together these used 57 vCPU-minutes."]}}